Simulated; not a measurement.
{"formula": "GaS", "space_group": "P6_3/mmc", "property": "point defect", "of": {"defect": "interstitial H"}, "method": {"name": "HSE06 supercell at one k-point, with the atoms held where r²SCAN+rVV10 left them after a search in PBEsol, and corrected for its size", "program": "VASP 6.6.1, with our DFT code for the band gap and the permittivities, and pydefect 0.10.1 for the correction", "known_error": "Hydrogen's levels were 0.09 eV from measured ones on average in eight semiconductors."}, "notes": ["Charges from +1 to −1 were calculated, in a supercell of 56 atoms whose images lie 9.5 Å apart. There, at one mean-value k-point, away from Γ, VASP relaxed 13 defect structures with PBEsol, and then, with r²SCAN+rVV10, the best at each charge that the defect held. A relaxation stops, often at its first step in the second functional, once it is predicted to gain under 4 meV more in the first or 8 meV in the second, and that gain is counted. One that runs out of steps may have up to 50 meV left. The size correction (after Kumagai and Oba) uses a static permittivity of 5.4 to 9.5 by axis.", "Only the nearest neighbours are listed, so longer bonds may be left out.", "The remaining notes are on the crystal's structure and ground state.", "The gap in r²SCAN+rVV10 is typically 20 to 30% too narrow, by our tests."], "structure": {"cell": {"a": 3.581, "c": 15.507}, "sites": [["Ga", "4e", 0, 0, 0.1714], ["S", "4f", "1/3", "2/3", 0.1024]], "relaxed_in": "r²SCAN+rVV10", "starting_structure": "a calculated one from the Materials Project"}, "values": {"host_band_gap_eV": 2.4, "stable_charges": [1, -1], "transition_levels": [{"charges": "+1/-1", "above_valence_band_eV": 1.29, "below_conduction_band_eV": 1.11}]}, "ground_state": {"method": "r²SCAN+rVV10", "program": "our DFT code", "energy_above_hull_meV_per_atom": 0, "magnetic_order": "none"}, "notes_on_the_results": {"notes": ["VASP then ran HSE06 on three of the defect's structures and on the perfect cell, with the atoms held. Those are the states that were stable in r²SCAN or might become so, and the hybrid hasn't tested any other charge. The valence-band top is the perfect cell's highest level, moved by r²SCAN's step from its k-point to the true top, and the gap of 2.4 eV is HSE06's by our DFT code.", "As the Fermi level rises through the gap, the defect's charge goes from +1 to −1. (+1/−1) lies 1.29 eV above the valence-band top and 1.11 eV below the conduction-band bottom. It takes more than one electron at once (negative U), and there the charge 0 lies 0.37 eV higher.", "Counting from the valence-band top, the study from r²SCAN+rVV10's energies, in the same gap, has (+1/−1) at 1.17 eV.", "At a charge of +1, it has 1 S at 1.37 Å. At a charge of −1, it has 3 Ga at 1.90 to 2.24 Å."]}, "run_times": {"this_property": ["Our DFT code, r²SCAN single point, 2 runs (8 atoms): 4 s (98 k-points) and 6 s (363 k-points) on 4 vCPUs (Intel Xeon 6975P-C).", "Our DFT code, r²SCAN single point with band energies, 5 runs (8 atoms): from 4 s (98 k-points, bands at 17 k-points) to 8 s (98 k-points, bands at 15 k-points) on 4 vCPUs, summing to 27 s.", "Our DFT code, HSE06 single point with band energies, 2 runs (8 atoms, 98 k-points): 15 s (bands at 1 k-point) and 34 s (bands at 2 k-points) on 16 vCPUs.", "Our DFT code, r²SCAN DFPT Γ-point phonons, permittivity and Born charges with their ground state (8 atoms, 128 k-points, 128-point k-mesh for the density and further k-points of its own for the field's response): 15 s on 16 vCPUs (AMD EPYC).", "pydefect, finite-size charge corrections, 15 runs: 2 to 4 s each on 4 vCPUs, summing to 35 s.", "Its runs, timed or not, include those on the perfect crystal, and the semilocal search for the defect's structures."]}}